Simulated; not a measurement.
{"formula": "Sc4Ru5Al", "space_group": "P4/mmm", "property": "Bader charges", "method": {"name": "r²SCAN, with Bader's analysis of the density", "program": "our DFT code", "known_error": "In our tests on over 100 crystals, our DFT code's and VASP's mean charges of an element differed by 0.01 e in the median, and by about 0.3 e at most, in perchlorates, where our DFT code's match a calculation with all the electrons."}, "notes": ["Sites are numbered by element in the order of the structure's list, and are given only where an element's atoms differ by 0.05 e or more.", "A Bader charge is not an oxidation state: in a salt it's usually smaller, and in an alloy it also counts how the atoms share the space.", "Our own script averages the atoms' charges, and gives any maximum of the density on a bond between two like atoms of a non-metal or metalloid to those atoms.", "Electrons between the atoms, as in an electride, count as an atom's unless the density has a maximum there."], "caution": "The crystal's structure or ground state is in some doubt; see the notes after the results.", "structure": {"cell": {"a": 3.164, "c": 15.685}, "sites": [["Sc", "2g", 0, 0, 0.1025], ["Sc", "2g", 0, 0, 0.3076], ["Ru", "1c", 0.5, 0.5, 0], ["Ru", "2h", 0.5, 0.5, 0.2051], ["Ru", "2h", 0.5, 0.5, 0.4112], ["Al", "1b", 0, 0, 0.5]], "relaxed_in": "r²SCAN", "starting_structure": "a calculated one from the Alexandria database"}, "values": {"mean_charges_e": {"Sc": 1.48, "Ru": -1.54, "Al": 1.79}, "charges_of_unlike_sites_e": {"Ru1": -1.48, "Ru2": -1.47, "Ru3": -1.64}, "mean_basin_volumes_Å3": {"Sc": 9.9, "Ru": 22.2, "Al": 6.4}}, "ground_state": {"method": "r²SCAN", "program": "our DFT code", "energy_above_hull_meV_per_atom": 18, "magnetic_order": "ferromagnetic", "kind_of_order_is_decided_in_this_method": false}, "notes_on_the_results": {"notes": ["The remaining notes are on the crystal's structure and ground state.", "The magnetic order is undecided, since the lowest states are too close to rank with confidence. DFT often gives a metal weak moments that the real one lacks, so this one's may not be real."]}, "run_times": {"this_property": ["Our DFT code, r²SCAN single point with Bader charges (10 atoms, 576 k-points, spin-polarised): 32 s on 16 vCPUs (AMD EPYC)."]}}